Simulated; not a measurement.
{"formula": "Mg2HfRh3", "space_group": "P-3m1", "property": "Bader charges", "method": {"name": "r²SCAN, with Bader's analysis of the density", "program": "our DFT code", "known_error": "In our tests on over 100 crystals, our DFT code's and VASP's mean charges of an element differed by 0.01 e in the median, and by about 0.3 e at most, in perchlorates, where our DFT code's match a calculation with all the electrons."}, "notes": ["Sites are numbered by element in the order of the structure's list, and are given only where an element's atoms differ by 0.05 e or more.", "A Bader charge is not an oxidation state: in a salt it's usually smaller, and in an alloy it also counts how the atoms share the space.", "Our own script averages the atoms' charges, and gives any maximum of the density on a bond between two like atoms of a non-metal or metalloid to those atoms.", "Electrons between the atoms, as in an electride, count as an atom's unless the density has a maximum there.", "The values leave out spin–orbit coupling."], "caution": "The crystal's structure or ground state is in some doubt; see the notes after the results.", "structure": {"cell": {"a": 4.452, "c": 10.852}, "sites": [["Mg", "1a", 0, 0, 0], ["Mg", "1b", 0, 0, 0.5], ["Mg", "2d", "1/3", "2/3", 0.1586], ["Hf", "2d", "1/3", "2/3", 0.6707], ["Rh", "2c", 0, 0, 0.2502], ["Rh", "2d", "1/3", "2/3", 0.4163], ["Rh", "2d", "1/3", "2/3", 0.9137]], "relaxed_in": "r²SCAN", "starting_structure": "a calculated one from the Alexandria database"}, "values": {"mean_charges_e": {"Mg": 1.59, "Hf": 1.65, "Rh": -1.61}, "charges_of_unlike_sites_e": {"Rh1": -1.56, "Rh2": -1.55, "Rh3": -1.71}, "mean_basin_volumes_Å3": {"Mg": 5.2, "Hf": 12.8, "Rh": 23.3}}, "ground_state": {"method": "r²SCAN", "program": "our DFT code", "energy_above_hull_meV_per_atom": 5, "magnetic_order": "none"}, "notes_on_the_results": {"notes": ["The remaining notes are on the crystal's structure and ground state.", "The crystal lies 5 meV per atom above another structure of this formula, one built by analogy with a form of ScMg₂Rh₃, in space group P-3m1 too but with its atoms arranged differently."]}, "run_times": {"this_property": ["Our DFT code, r²SCAN single point with Bader charges (12 atoms, 605 k-points): 58 s on 4 vCPUs (Intel Xeon)."]}}